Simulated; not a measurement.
{"formula": "NaBaFeH6", "space_group": "F-43m", "property": "effective masses", "method": {"name": "r²SCAN without spin–orbit coupling or phonons, as the bare bands' conductivity masses, averaged over each edge's carriers at 300 K", "program": "The DFT code and BoltzTraP2 26.3.1", "known_error": "We have no test on magnets or on bands as narrow as its holes', whose masses depend strongly on the functional, and whose real carriers often hop as small polarons."}, "notes": ["The distance to the next band is the least at one k-point, among the states within 0.1 eV of the edge.", "The masses are averaged over magnetic domains.", "A density-of-states mass is that of one band with both spins which would hold as many carriers.", "Spin–orbit coupling splits a degenerate valence top, and in our tests on nine cubic crystals made the holes' density-of-states mass 1.8 times lighter.", "The moments are held in their order, which a real crystal may have lost at 300 K. Another order, even of nearly the same energy, can halve or double a heavy mass.", "The remaining notes are on the crystal's structure and ground state.", "r²SCAN can choose the wrong magnetic order, or give one to a crystal that really has none.", "r²SCAN puts the magnetic metals Cr, Fe and Co too low in energy beside many of their compounds, so this crystal's energy above the hull may be too high."], "caution": "Some of these results are doubtful; see the notes after them.", "structure": {"cell": {"a": 7.645}, "sites": [["Na", "4a", 0, 0, 0], ["Ba", "4b", 0.5, 0.5, 0.5], ["Fe", "4c", 0.25, 0.25, 0.25], ["H", "24g", 0.0414, 0.25, 0.25]], "relaxed_in": "r²SCAN", "starting_structure": "a calculated one, made by putting other elements into a structure from the Materials Project or the Crystallography Open Database and relaxing it with the learned potential PET-OMat"}, "values": {"electron_mass_mₑ": 2.3, "electron_density_of_states_mass_mₑ": 1.3, "effective_density_of_conduction_states_at_300_K_per_cm3": 3.8e+19, "conduction_bottom_at": "X", "distance_to_the_next_conduction_band_of_its_spin_eV": 1.52, "distance_to_the_conduction_bottom_of_the_other_spin_eV": 0.67, "hole_mass_mₑ": 36, "hole_density_of_states_mass_mₑ": 23, "effective_density_of_valence_states_at_300_K_per_cm3": 2.8e+21, "valence_top_at": "Γ", "distance_to_the_next_valence_band_of_its_spin_eV": 0.0, "distance_to_the_valence_top_of_the_other_spin_eV": 0.69}, "ground_state": {"method": "r²SCAN", "program": "dft", "energy_above_hull_meV_per_atom": 31, "magnetic_order": "ferromagnetic", "kind_of_order_is_decided_in_this_method": false}, "notes_on_the_results": {"notes": ["Two bands of one spin meet at the valence top, to within 5 meV.", "The gap of these bands, 0.92 eV, is well under HSE06's, 3.13, but HSE06 can overstate the gaps of such compounds, so either may be the nearer.", "The remaining notes are on the crystal's structure and ground state.", "The magnetic order is undecided, since the lowest states are too close to rank with confidence.", "The gap depends on the order: in r²SCAN and on the same k-points, another state, with opposed spins and no net moment, has a gap that is 0.17 eV wider.", "A distortion to a lower symmetry strains the crystal by up to 1.8% and shifts atoms by up to 0.03 Å, which is averaged out in the structure that is given.", "Without a U, the gap in r²SCAN of a compound with moments on an open d shell can be several times too narrow."]}, "run_times": {"this_property": ["r²SCAN single point with band energies, 2 runs (9 atoms, 7×7×7 k-mesh, spin-polarised): 19 s (bands at 59 k-points) and 20 s (bands at 15 k-points) on 4 vCPUs.", "r²SCAN single point with band energies, 3 runs (9 atoms, 7×7×7 k-mesh, spin-polarised): from 10 s (bands at 118 k-points) to 24 s (bands at 320 k-points) on 16 vCPUs (Intel Xeon), summing to 55 s.", "BoltzTraP2, band interpolation and Boltzmann transport (9 atoms, 3 bands, 152 irreducible k-points): 5 s on 4 vCPUs (AMD EPYC).", "Together these used 18 vCPU-minutes."]}}